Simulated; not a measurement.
{"formula": "HfZn2In", "space_group": "P4/mmm", "property": "electric field gradients and quadrupole couplings", "method": {"name": "r²SCAN", "program": "dft", "known_error": "In our tests on 74 crystals, 83 quadrupole couplings of various elements lay typically 10% from the measured ones, and within 25% four times in five, though small ones can be far off."}, "notes": ["The gradients are for atoms at rest. Vzz is the tensor's principal value of largest size. A coupling is the size of eQVzz/h, for the isotope's tabulated quadrupole moment Q (Stone, IAEA, INDC(NDS)-0833, 2021).", "Spin–orbit coupling is left out, which can move the gradients at and beside Hf and In. In our tests it moved some heavy elements' by next to nothing, and Bi's in Bi₂Se₃ by over half."], "caution": "Some of these results are doubtful; see the notes after them.", "structure": {"cell": {"a": 4.177, "c": 4.063}, "sites": [["Hf", "1a", 0, 0, 0], ["Zn", "2e", 0, 0.5, 0.5], ["In", "1c", 0.5, 0.5, 0]], "relaxed_in": "r²SCAN", "starting_structure": "a calculated one, made by putting other elements into a structure from the Materials Project or the Crystallography Open Database and relaxing it with the learned potential PET-OMat"}, "values": {"sites": {"Hf": {"Vzz_1e21_V_per_m2": -5.15, "asymmetry": 0.0, "isotope": "177Hf", "quadrupole_coupling_size_MHz": 420, "highest_NQR_line_MHz": 89.9}, "Zn": {"Vzz_1e21_V_per_m2": 5.25, "asymmetry": 0.14, "isotope": "67Zn", "quadrupole_coupling_size_MHz": 15.5, "highest_NQR_line_MHz": 4.63}, "In": {"Vzz_1e21_V_per_m2": 15.3, "asymmetry": 0.0, "Vzz_axis": "along c", "isotope": "115In", "quadrupole_coupling_size_MHz": 285, "highest_NQR_line_MHz": 47.5}}}, "ground_state": {"method": "r²SCAN", "program": "dft", "energy_above_hull_meV_per_atom": 0, "magnetic_order": "none"}, "notes_on_the_results": {"notes": ["By Löwdin's projections, In's p orbital along the axis of Vzz holds 0.87 electrons, and the two across it 1.02 each on average. These counts move charge from anions to cations, so they compare only between sites with like neighbours, and to about 0.03 electron. In our tests an imbalance of under 0.2 electron followed the gradient poorly.", "At Hf and Zn, a coarser mesh of k-points may change the gradient by up to a quarter, or by 0.04 × 10²¹ V/m² where it is small."]}, "run_times": {"this_property": ["r²SCAN single point with electric field gradients (4 atoms, 13,718 k-points): 19 s on 16 vCPUs (AMD EPYC).", "r²SCAN single point with electric field gradients (4 atoms, 5,488 k-points): 29 s on 4 vCPUs (AMD EPYC).", "r²SCAN single point (4 atoms, 2,816 k-points): 23 s on 4 vCPUs (AMD EPYC).", "Together these used 8.5 vCPU-minutes."]}}